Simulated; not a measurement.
{"formula": "Ti3Ni4", "space_group": "R-3", "property": "surface energy and work function", "of": {"face": "(1 0 -1 1)", "termination": "half a plane of Ni, with Ni at 0.26 Å and Ti at 0.47 Å beneath it as cut"}, "method": {"name": "r²SCAN on a slab", "program": "dft", "known_error": "In our r²SCAN tests, work functions were 0.2 eV too low on average and up to 0.7 (37 faces of 16 crystals), and five elements' mean surface energies within 21% of measurement; compounds' are untested."}, "notes": ["The slab has no spin, so any moment that Ni would take up at the face is left out.", "The surface stress is rough: in our test on one face of a metal, it went from 0.8 to 1.9 N/m with the mesh and the thickness.", "The cut leaves half of one plane on each side, and a face that ends in a whole plane can have very different values.", "The slab is bare and stoichiometric. A learned potential (PET-OMat) chose its cut and starting positions, from which r²SCAN relaxed it. A reconstruction may have been missed, and no other thickness was tried."], "values": {"surface_energy_J_per_m2": 2.36, "work_function_eV": 3.92, "tensile_surface_stress_averaged_over_directions_N_per_m": 2.2, "outer_atoms_move_out_from_slab_middle_A": {"Ni": -0.43}}, "structure": {"cell": {"a": 11.158, "c": 5.004}, "sites": [["Ti", "18f", 0.0427, 0.2193, 0.2181], ["Ni", "3a", 0, 0, 0], ["Ni", "3b", 0, 0, 0.5], ["Ni", "18f", 0.0524, 0.2649, 0.7072]], "relaxed_in": "r²SCAN", "starting_structure": "a calculated one from the Materials Project", "slab": {"atoms": 84, "thickness_A": 13.3, "surface_cell": {"a": 6.65, "b": 12.23, "gamma": 95.9}}}, "ground_state": {"method": "r²SCAN", "program": "dft", "energy_above_hull_meV_per_atom": 16, "magnetic_order": "none"}, "notes_on_the_results": {"notes": ["The cut breaks 37.1 Ti–Ni (2.49 to 2.65 Å), 17.3 Ni–Ni (2.50 to 2.90 Å) and 9.9 Ti–Ti (2.90 to 3.18 Å) bonds per nm², for the two new faces together.", "Another cut of this face gives 2.34 J/m², as the mean of its two sides.", "Another cut of this face gives 2.36 J/m², as the mean of its two sides."]}, "run_times": {"this_property": ["The learned potential PET-OMat, first guess at the structure, which DFT may not use (14 atoms): 8 s on 4 vCPUs (Intel Xeon).", "The learned potential PET-OMat, screening and relaxations of candidate slabs, 4 runs: from 83 s (at most 112 atoms, 1 face) to 4.6 min (at most 112 atoms, 13 faces) on 16 vCPUs, summing to 11 min.", "r²SCAN relaxation in a fixed cell, 6 runs (cell with vacuum): from 54 s (28 atoms, 48 k-points, 4 steps) to 3.0 min (70 atoms, 24 k-points, 7 steps) on 16 vCPUs (AMD EPYC), summing to 14 min.", "r²SCAN single point, 11 runs: from 43 s (14 atoms, 1,215 k-points) to 3.8 min (14 atoms, 1,364 k-points) on 16 vCPUs, summing to 24 min.", "Together these used 13 vCPU-hours.", "These runs were for 6 cuts of its faces together."]}}